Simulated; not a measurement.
{"formula": "ErCuSb2", "space_group": "P4/nmm", "property": "Seebeck coefficient against doping and temperature", "of": {"carriers": "electrons"}, "method": {"name": "Boltzmann equation at a constant relaxation time, on HSE06's bands without spin–orbit coupling, as our own script fitted them to its levels and r²SCAN's", "program": "Our DFT code and BoltzTraP2 26.3.1", "known_error": "In our tests on five undoped semimetals at 300 K, it had the wrong sign in two, and missed the measured coefficients by 8 to 79 μV/K, while it gave another, Fe₂VAl, a false gap of about 1 eV. In later tests with our DFT code on ScAs and WSi₂, whose bands overlap by over 1 eV, it had the right signs, and missed their small coefficients by up to 7 μV/K. Our only test on a doped crystal whose bands overlap by over 0.1 eV in r²SCAN was Cu₃SbSe₄, which is really a semiconductor, and there it missed measured coefficients by up to 370 μV/K. Those tests were with spin–orbit coupling."}, "notes": ["Each mass is that of one parabolic band with as many electrons and the same conductivity or Seebeck coefficient. Those are of the electrons alone, and count the undoped crystal's own among them.", "The values without an axis are for grains of all orientations side by side.", "While one sign of carrier conducts, the coefficient depends on how the relaxation time changes with energy, and not on its length. The second set of values has scattering in proportion to the density of states, which in doped crystals missed measurements by more, nearly always falling short, and sometimes had the wrong sign. Among undoped semimetals it had the measured sign in CoSi, NbP, NbAs, TaAs and ScAs, but on r²SCAN's bands not in Fe₂VAl.", "Doping only moves the Fermi level in the static crystal's bands, which is crude at 10²¹ per cm³. Phonon drag and polarons are left out, and whether the crystal can be so doped or so heated isn't calculated.", "The remaining notes are on the crystal's structure and ground state.", "Er is calculated as trivalent, with its 4f electrons held in the core, so their moment and levels are left out. Its PAW file is pslibrary's, regenerated with an added f projector that was set by agreement with VASP.", "The ground state's values with spin–orbit coupling are our DFT code's without it, plus the changes that VASP finds in r²SCAN, since our DFT code can't add it with our PAW files that hold 4f electrons in the core."], "caution": "Some of these results are doubtful; see the notes after them.", "structure": {"origin_choice": 2, "cell": {"a": 4.236, "c": 9.958}, "sites": [["Er", "2c", 0.25, 0.25, 0.2519], ["Cu", "2a", 0.75, 0.25, 0], ["Sb", "2b", 0.75, 0.25, 0.5], ["Sb", "2c", 0.25, 0.25, 0.8394]], "relaxed_in": "r²SCAN", "starting_structure": "a calculated one from the Materials Project"}, "values": {"seebeck_coefficient_microvolt_per_K": null}, "ground_state": {"method": "r²SCAN", "program": "our DFT code", "energy_above_hull_meV_per_atom": 9, "magnetic_order_without_4f_moments": "none"}, "notes_on_the_results": {"notes": ["The interpolation misses further points by about 19 meV, which is more than our check allows. So the figures are only a guide, and aren't counted as this crystal's values.", "The bands are r²SCAN's, corrected by a fit to HSE06's own levels at 66 k-points. Near the edges the fit misses a point that is left out of it by about 26 meV, on average.", "The bands have an overlap of 0.91 eV, against an overlap of 0.98 eV in r²SCAN. A narrow gap or an overlap can change much with the method, and these results with it. The 4f electrons of Er are held in the core. That leaves out their moments, which would scatter the carriers, and their levels, which may lie in the gap and trap them.", "Within 0.3 eV of their bottom, the conduction bands have minima at a point near k = (0.45, 0.01, 0.06) (8 valleys) and at a point near k = (0.35, 0.1, 0) (8 valleys, 0.12 eV higher). Here k is in the reciprocal axes of the conventional cell. Near the valence band's top the fit misses one of HSE06's own levels by 35 meV. Near the conduction band's bottom the fit misses one of HSE06's own levels by 39 meV, so a valley there may be only the fit's, and the electrons' masses and coefficients may be well off. Valleys with a barrier of under 15 meV between them count as one.", "These bands leave out spin–orbit coupling, which our DFT code can't give with the PAW files that we made to hold 4f in the core. It would change the coefficient wherever it splits or moves a band's edge. In VASP's r²SCAN, the bands have an overlap of 0.95 eV with it, and an overlap of 0.75 eV without.", "BoltzTraP2 interpolated the bands from 679 k-points that symmetry leaves distinct, and misses further points in and around the overlap by about 19 meV.", "If the real crystal has a gap, even HSE06 may leave it too narrow or closed, since the structure was relaxed without one, which can move the bonds that set it.", "The undoped crystal's own electrons and holes change the coefficient by 10 μV/K or more up to 10²¹ per cm³ at 300 K, up to 10²¹ at 600 K and up to 10²¹ at 900 K, and the second set's often at heavier doping and lower temperature too. Those values, of which some even have their sign reversed, hang on the overlap, and on giving electrons and holes the same relaxation time.", "The undoped values hang on the overlap, and the coefficient above all on the assumption that electrons and holes have the same relaxation time.", "The highest power factor is sought among the dopings of 10¹⁷ to 10²¹ per cm³ that give the coefficient the carriers' own sign, and leave the Fermi level within 0.5 eV of the overlap. At 300, 600 and 900 K it is still rising at one of those limits. At 300, 600 and 900 K its coefficient is under 100 μV/K in size, so the carriers' own conduction of heat would leave a poor thermoelectric."]}, "run_times": {"this_property": ["Our DFT code, r²SCAN single point with band energies, 6 runs (8 atoms, 294 k-points): from 13 s (bands at 12 k-points) to 24 s (bands at 127 k-points) on 4 vCPUs (Intel Xeon), summing to 1.9 min.", "Our DFT code, r²SCAN single point with band energies, 3 runs (8 atoms, 294 k-points): from 5 s (bands at 134 k-points) to 12 s (bands at 150 k-points) on 16 vCPUs, summing to 25 s.", "Gaussian-process model of a hybrid's correction to the bands, 5 runs: 2 s each on 4 vCPUs (AMD EPYC), summing to 10 s.", "Our DFT code, HSE06 single point with band energies, 4 runs (8 atoms, 75 k-points, light settings): from 89 s to 3.4 min (both of those: bands at 12 k-points) on 16 vCPUs, summing to 10 min.", "BoltzTraP2, band interpolation and Boltzmann transport (8 atoms, 8 bands, 679 irreducible k-points): 24 s on 4 vCPUs (AMD EPYC).", "BoltzTraP2, band interpolation and search for valleys (8 atoms, 8 bands, 679 irreducible k-points): 22 s on 4 vCPUs (AMD EPYC).", "Together these used 3.1 vCPU-hours."]}}